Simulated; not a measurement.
{"formula": "Cs8H3Br4Cl", "space_group": "R-3m", "property": "orbital make-up of the electronic states", "method": {"name": "r²SCAN+rVV10, with Löwdin's projections of the states", "program": "our DFT code", "known_error": "In our tests on 61 crystals, our DFT code and VASP agreed within 0.05 eV on a centre and 1 point on a share nine times in ten, but another choice of orbitals often changes a share by 10 to 60% of itself, and typically moves a centre by 0.1 eV, or by 0.3 for an early metal's d and 0.7 for a metal's p."}, "notes": ["Our DFT code projects the states on free atoms' orbitals, made orthogonal by Löwdin's method, and our own script averages over energy, so counts and shares are approximate.", "A shell's centre is the mean energy of the middle 80% of its filled states, over all its element's atoms, and its marks are the means around their 10% and 90% points. Its count includes its share of the bonds, so a formally empty shell has one too.", "Energies are from the valence-band top, and states are counted down to −12 eV, or −17 for Cs 5p, Br 4p and Cl 3p. A shell may have gaps between its marks, so its centre is a mean and needn't be a level. Weight in a distant band can pull a mark far out, and the centre too.", "The shares of the highest filled and the lowest empty state are means over any states that are degenerate with them. Those within 0.3 eV can differ, since a flatter band nearby can outweigh that state.", "The empty d shell of Cs isn't projected on, so the other atoms' shares take in part of that weight.", "These states are calculated without spin–orbit coupling, which would split Br 4p and Cs 5p.", "The remaining notes are on the crystal's structure and ground state.", "The gap in r²SCAN+rVV10 is typically 20 to 30% too narrow, by our tests."], "caution": "Some of these results are doubtful; see the notes after them.", "structure": {"cell": {"a": 9.71, "c": 23.945}, "sites": [["Cs", "6c", 0, 0, 0.2396], ["Cs", "18h", 0.1615, 0.8385, 0.0926], ["H", "9d", 0.5, 0, 0.5], ["Br", "3a", 0, 0, 0], ["Br", "9e", 0.5, 0, 0], ["Cl", "3b", 0, 0, 0.5]], "relaxed_in": "r²SCAN+rVV10", "starting_structure": "a calculated one from the Alexandria database"}, "values": {"filled_shells": {"Cs 5p": {"electrons_per_atom": 6.0, "centre_eV": -8.0, "lower_mark_eV": -8.3, "upper_mark_eV": -7.8}, "H 1s": {"electrons_per_atom": 1.6, "centre_eV": -0.08, "lower_mark_eV": -0.3, "upper_mark_eV": 0.0}, "Br 4p": {"electrons_per_atom": 5.8, "centre_eV": -2.0, "lower_mark_eV": -2.3, "upper_mark_eV": -1.8}, "Cl 3p": {"electrons_per_atom": 5.8, "centre_eV": -2.64, "lower_mark_eV": -2.9, "upper_mark_eV": -2.3}}, "shares_within_0.3_eV_of_the_valence_band_top_percent": {"H 1s": 79, "Br 4p": 2, "the rest": 19}, "shares_within_0.3_eV_of_the_conduction_band_bottom_percent": {"H 1s": 1, "Br 4p": 1, "the rest": 99}, "shares_of_the_highest_filled_state_percent": {"H 1s": 85, "Br 4p": 3, "the rest": 12}, "shares_of_the_lowest_empty_state_percent": {"Cl 3p": 1, "the rest": 99}}, "ground_state": {"method": "r²SCAN+rVV10", "program": "our DFT code", "energy_above_hull_meV_per_atom": 45, "magnetic_order": "none"}, "notes_on_the_results": {"notes": ["The highest energy at which Cs 5p holds most of the states is −7.77 eV, and the next band begins 4.95 eV above that.", "The rest of the states lies in shells that aren't named, such as most elements' outer s, or in no orbital, as between the atoms. At the conduction-band bottom it is so large that the named shells are a poor description. Most metals' empty p shells aren't projected on, so their neighbours' counts and shares take in part of that weight."]}, "run_times": {"this_property": ["Our DFT code, r²SCAN+rVV10 single point with density of states (16 atoms, 4×4×4 k-mesh, 7×7×7 k-mesh for the density of states): 35 s on 16 vCPUs (Intel Xeon)."]}}